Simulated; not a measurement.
{"formula": "Nb3Rh2Ir3", "space_group": "Immm", "property": "orbital make-up of the electronic states", "method": {"name": "r²SCAN, with Löwdin's projections of the states", "program": "our DFT code", "known_error": "In our tests on 61 crystals, our DFT code and VASP agreed within 0.05 eV on a centre and 1 point on a share nine times in ten, but another choice of orbitals often changes a share by 10 to 60% of itself, and typically moves a centre by 0.1 eV, or by 0.3 for an early metal's d and 0.7 for a metal's p."}, "notes": ["Our DFT code projects the states on free atoms' orbitals, made orthogonal by Löwdin's method, and our own script averages over energy, so counts and shares are approximate.", "A shell's centre is the mean energy of the middle 80% of its filled states, over all its element's atoms, and its marks are the means around their 10% and 90% points. Its count includes its share of the bonds, so a formally empty shell has one too.", "Energies are from the Fermi level, and states are counted down to −12 eV, or −17 for Nb 4d. A shell may have gaps between its marks, so its centre is a mean and needn't be a level. Weight in a distant band can pull a mark far out, and the centre too.", "Densities of states are of both spins, and are converged to about 5%, except beside narrow peaks and in dips. Those at the Fermi level are averaged over about 0.1 eV, so beside a steep edge they take in its tail.", "The rest of the states lies in shells that aren't named, such as most elements' outer s, or in no orbital, as between the atoms. Most metals' empty p shells aren't projected on, so their neighbours' counts and shares take in part of that weight.", "These states are calculated without spin–orbit coupling, which would split Ir 5d."], "caution": "The crystal's structure or ground state is in some doubt; see the notes after the results.", "values": {"filled_shells": {"Nb 4d": {"electrons_per_atom": 4.1, "centre_eV": -3.02, "lower_mark_eV": -5.6, "upper_mark_eV": -0.5}, "Rh 4d": {"electrons_per_atom": 8.2, "centre_eV": -3.01, "lower_mark_eV": -5.3, "upper_mark_eV": -0.9}, "Ir 5d": {"electrons_per_atom": 7.9, "centre_eV": -3.34, "lower_mark_eV": -5.4, "upper_mark_eV": -1.1}}, "states_at_the_fermi_level_per_eV_per_atom": 0.74, "mean_states_per_eV_per_atom_in_ranges_from_the_fermi_level": {"−1.5 to 0 eV": 0.94, "−0.3 to 0 eV": 0.83, "0 to 0.3 eV": 0.69, "0 to 1.5 eV": 0.71}, "shares_at_the_fermi_level_percent": {"Nb 4d": 44, "Ir 5d": 27, "Rh 4d": 17, "the rest": 12}, "states_at_the_fermi_level_per_eV_per_atom_of_its_element": {"Nb 4d": 0.87, "Rh 4d": 0.51, "Ir 5d": 0.53}}, "structure": {"cell": {"a": 3.851, "b": 3.937, "c": 16.162}, "sites": [["Nb", "2a", 0, 0, 0], ["Nb", "4j", 0.5, 0, 0.3663], ["Rh", "4i", 0, 0, 0.25], ["Ir", "2c", 0.5, 0.5, 0], ["Ir", "4j", 0.5, 0, 0.1259]], "relaxed_in": "r²SCAN", "starting_structure": "a calculated one from the Alexandria database"}, "ground_state": {"method": "r²SCAN", "program": "our DFT code", "energy_above_hull_meV_per_atom": 62, "magnetic_order": "antiferromagnetic", "kind_of_order_is_decided_in_this_method": false}, "notes_on_the_results": {"notes": ["Within 1.5 eV of the Fermi level the density of states, per eV and atom and averaged over about 0.1 eV, is highest (1.24) at −1.35 eV. Within 1.5 eV of the Fermi level it is lowest (0.65) at +0.90 eV.", "The remaining notes are on the crystal's structure and ground state.", "The magnetic order is undecided, since the lowest states are too close to rank with confidence. DFT often gives a metal weak moments that the real one lacks, so this one's may not be real."]}, "run_times": {"this_property": ["Our DFT code, r²SCAN single point with density of states (16 atoms, 500 k-points, 2,916-point k-mesh for the density of states, spin-polarised): 6.0 min on 16 vCPUs (Intel Xeon)."]}}